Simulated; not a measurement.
{"subject": "Diffusion of one Hf adatom on bare Si(100), with buckled dimers (p(2×2))", "series": ["Adatoms on bare Si(100), with buckled dimers (p(2×2)), in which the adatom changes", "Hf adatoms on bare faces of compounds and semiconductors, in which the substrate changes"], "substrate": "The cell has H₁₆Si₅₆ and one adatom, in 10.87 × 10.87 Å at 90°, and is 24.7 Å high. The slab was cut from the bulk crystal, with 7 atomic layers and an H-capped back. The lowest 2 layers and their H are held. Its lattice constants are r²SCAN+rVV10's. The p(2×2) buckling stands in for the real face's closely related c(4×2). The clean slab was relaxed in each semilocal method, also from one random shake, which found nothing lower by over 0.02 eV.", "method": {"r²SCAN+rVV10": "Plane-wave PAW in our DFT code, with a cutoff of 510 eV (the middle of a smooth one), 2 × 2 k-points shifted off Γ, Gaussian smearing of 0.01 eV extrapolated to zero, and a dipole correction. Spin is collinear, with a free moment. Each site and saddle is converged to 0.03 eV/Å on DFT's own forces, and each saddle's DFT curvature along its path is negative or nearly zero, unless a doubt says otherwise. Forces had an SCF tolerance of 1e-6 eV an atom, which is looser than the default. Each energy had the default, and the program's search for lower electronic states.", "rev-vdW-DF2": "Converged in the same way in the same cell, with a cutoff of 510 eV. Its points began at r²SCAN+rVV10's, and it had no search of its own for other sites or paths.", "PBEsol": "Converged in the same way in the same cell, with a cutoff of 510 eV. Its points began at r²SCAN+rVV10's, and it had no search of its own for other sites or paths.", "HSE06+D3(BJ)": "Single points on r²SCAN+rVV10's structures, at 510 eV, with the search for lower electronic states. D3 has its published weights, under which its coefficients can jump along a path, so the barriers are HSE06's without it. Only each route's highest saddle was repeated.", "search": "The learned potential PET-MAD-S v1.6.0, corrected to this case's 268 r²SCAN+rVV10 points, proposed the structures. From 17 unlike places it found 2 sites and traced 3 paths between sites. Exchange with the surface's atoms isn't covered. Every energy here is DFT's, but which sites a saddle joins, and the stability of each point in other directions, rest on that corrected potential. Further rounds let routes stop at minima beneath the surface that lie above the lowest site, but DFT converged no lower route, so the sites and routes are the earlier rounds'.", "left_out": "The energies have no zero-point or thermal part, and no spin–orbit coupling. The cell is neutral, and the surface has no defects but those named."}, "known_errors": ["Against 87 measured barriers on flat faces, mostly of metals, r²SCAN+rVV10's median error is 26% (0.08 eV), more often too high than too low, which misses our mark of 20%. Between cases that share an adatom or a substrate and differ by over 0.1 eV, it has the right order in 169 of 186 pairs, with a mean error of 47% of the mean difference. The measurements have errors too, and those of different laboratories sometimes differ severalfold. Only 9 of them aren't on metals (Ge(001), Si(001), TiO2(110), graphene), and there the median error is 31% (0.09 eV), or 26% in PBEsol.", "Against 26 measured adsorption energies of metal atoms, nearly all on metals, r²SCAN+rVV10's median error is 26% (0.53 eV; always guessing the measured median gives 15%), and it binds too strongly in 21. That misses our mark of 10%.", "A harder search from other starts, begun on another potential, was made for 19 random cases of this sort (4 slower ones, on the less symmetric faces above all, had not ended, and may do worse). It changed 1 of 18 barriers by over 0.03 eV (+0.12 eV), and 3 more had a value in only one of the searches. Rearranged structures are only met by chance, and it met one over 0.1 eV below the usual search's lowest in 4 of those cases. In one its lowest site was 0.1 eV (3%) lower.", "Thicker or wider slabs of this sort weren't tried with an adatom."], "meanings": "An adsorption energy is from the clean slab and the free atom, and is negative where the atom binds. A barrier for hopping is the highest saddle on the lowest route that was found from the adatom's lowest site to a copy of it, less that site's energy. A structure counts as rearranged, and not as a site, if an atom of the slab has left its place, or if the adatom lies over 2 Å below where it would touch the slab from above (by covalent radii).", "doubts": ["Some of these results are doubtful; see the notes after them."], "energies_eV": {"barrier for hopping, in the easiest direction": {"r²SCAN+rVV10": 1.954, "rev-vdW-DF2": 1.911, "PBEsol": 2.009, "HSE06": 1.992}, "adsorption energy": {"r²SCAN+rVV10": -6.53, "rev-vdW-DF2": -6.124, "PBEsol": -6.753, "HSE06+D3(BJ)": -6.255}}, "agreement_between_methods": ["The barrier for hopping spans 0.098 eV among these 4 methods, or 5% of their mean size.", "The adsorption energy spans 0.629 eV among these 4 methods, or 10% of their mean size.", "They agree on the sign of each energy that more than one of them gives."], "second_code": "r²SCAN+rVV10 single points in VASP, on our DFT code's structures in that functional, at 600 eV and with its own PAW datasets, put the barrier for hopping in the easiest direction at 1.965 eV. That is +0.011 eV (+1%) from our DFT code's, and VASP's largest force on a free atom is 0.04 eV/Å.", "rates_per_second": {"about": "At 25, 100, 250 and 400 °C, for crossing one copy of that saddle from the site that its barrier counts from, by transition-state theory with no tunnelling or recrossing. Every method takes r²SCAN+rVV10's prefactors, which treat the adatom alone, on a held slab, as a quantum harmonic oscillator. The prefactors haven't been checked against measurements, and an error of 0.1 eV in a barrier changes a rate 49-fold at 25 °C and 5.6-fold at 400 °C.", "hopping, in the easiest direction": {"prefactor": "5.6e12, 5.6e12, 5.5e12, 5.5e12 (from vibrations of 3.2, 4.0 and 5.2 THz at the site, and 3.5 and 3.5 THz across the saddle)", "r²SCAN+rVV10": "5.3e-21, 2.3e-14, 8.3e-7, 1.3e-2", "rev-vdW-DF2": "2.8e-20, 8.6e-14, 2.2e-6, 2.7e-2", "PBEsol": "6.2e-22, 4.1e-15, 2.4e-7, 5.0e-3", "HSE06": "1.2e-21, 7.0e-15, 3.6e-7, 6.7e-3", "fastest_over_slowest": "45, 21, 8.8, 5.4"}}, "routes_in_r²SCAN+rVV10": {"barrier for hopping, in the easiest direction": "Routes of this height span the whole plane. On the corrected potential one of them has 2 moves, of 3.9 and 3.9 Å, and advances by (5.4, -5.4) Å."}, "sites_and_saddles_in_r²SCAN+rVV10": {"lowest site": {"nearest_neighbours_A": "2 Si at 2.51, 2 Si at 2.52, 2 Si at 2.80", "height_over_the_clean_slab's_outermost_atom_A": 0.63, "most_displaced_atom_of_the_slab": "Si, by 0.72 Å", "adatom's_Bader_charge_e": 1.46, "adatom's_Hirshfeld_moment_muB": 0.0, "highest_filled_and_lowest_empty_level_at_the_sampled_k_points_from_the_vacuum_eV": {"r²SCAN+rVV10": [-4.89, -4.28], "HSE06+D3(BJ)": [-5.05, -4.09]}, "atoms_around_the_adatom_A": "Hf 0.00 0.00 0.00; Si 0.46 2.34 -0.78; Si -0.46 -2.34 -0.78; Si -2.36 -0.44 -0.78; Si 2.36 0.44 -0.78; Si 1.24 -1.23 -2.19; Si -1.24 1.23 -2.19; Si 0.00 0.00 -3.71"}, "saddle of the hop": {"energy_over_the_lowest_site_eV": 1.954, "nearest_neighbours_A": "1 Si at 2.54, 1 Si at 2.58, 1 Si at 2.84", "height_over_the_clean_slab's_outermost_atom_A": 1.32, "most_displaced_atom_of_the_slab": "Si, by 0.57 Å", "adatom's_Bader_charge_e": 0.96, "adatom's_Hirshfeld_moment_muB": 1.51, "cell's_moment_muB": 2.0, "highest_filled_and_lowest_empty_level_at_the_sampled_k_points_from_the_vacuum_eV": {"r²SCAN+rVV10": [-4.32, -3.92], "HSE06+D3(BJ)": [-4.46, -3.75]}, "adatom's_rough_share_of_the_motion_along_the_path": 0.76, "atoms_around_the_adatom_A": "Hf 0.00 0.00 0.00; Si -1.02 -1.70 -1.59; Si 1.82 1.00 -1.52; Si 0.00 0.09 -2.83; Si 0.77 -3.31 -1.57; Si 3.52 -0.66 -1.71"}, "other site 1": {"energy_over_the_lowest_site_eV": 0.14, "nearest_neighbours_A": "2 Si at 2.65, 5 Si at 2.89", "height_over_the_clean_slab's_outermost_atom_A": -0.06, "most_displaced_atom_of_the_slab": "Si, by 0.89 Å", "adatom's_Bader_charge_e": 1.6, "adatom's_Hirshfeld_moment_muB": 0.0, "highest_filled_and_lowest_empty_level_at_the_sampled_k_points_from_the_vacuum_eV": {"r²SCAN+rVV10": [-5.02, -4.36]}, "atoms_around_the_adatom_A": "Hf 0.00 0.00 0.00; Si -1.45 1.44 -1.68; Si 1.45 -1.44 -1.68; Si 0.00 0.00 -2.89; Si -2.87 0.29 -0.10; Si -0.30 2.87 -0.10; Si 2.88 -0.29 -0.10; Si 0.30 -2.88 -0.10"}}, "clean_surface": {"band_edges_on_a_Γ_centred_2x2_mesh_from_the_vacuum_eV": {"r²SCAN+rVV10": [-5.36, -4.98], "HSE06+D3(BJ)": [-5.52, -4.79]}, "the_same_at_the_k_points_of_the_adatom's_runs,_which_can_miss_the_edges": {"r²SCAN+rVV10": [-5.35, -4.9], "HSE06+D3(BJ)": [-5.51, -4.7]}}, "free_atom": {"moment_muB": {"r²SCAN+rVV10": 2.0, "rev-vdW-DF2": 2.0, "PBEsol": 2.0, "HSE06+D3(BJ)": 2.0}}, "notes_on_the_results": {"doubts": ["r²SCAN+rVV10 converged on a lower saddle than the one given, which the search's last paths don't include, so it may have missed a lower route.", "On the corrected potential, an endless route that avoids the lowest site has its top above that site by only 1.22 eV in r²SCAN+rVV10. So diffusion over long distances may need less than the barrier here, which includes leaving that site.", "For the lowest site, saddle of the hop and clean slab, the program warned in HSE06+D3(BJ) that D3's coefficients switch near this geometry, which affects the adsorption energy.", "In r²SCAN+rVV10 and HSE06+D3(BJ) the spin differs between a site and its saddle. The barrier assumes that it changes freely, and a crossing of the two states elsewhere on the path could lie higher."]}, "run_times": ["r²SCAN+rVV10 relaxation of a clean slab in our DFT code (72 atoms): 61 s on 16 vCPUs (AMD EPYC).", "search for sites and paths on the learned potential PET-MAD-S v1.6.0 (73 atoms): 299 s on 8 vCPUs (AMD EPYC).", "r²SCAN+rVV10 single points that steer the search in our DFT code, 26 runs (73 atoms): 85 to 454 s each on 16 vCPUs (AMD EPYC, AMD EPYC 9755, Intel Xeon, Intel Xeon Platinum 8488C).", "search for sites and paths on the learned potential PET-MAD-S v1.6.0, corrected to the DFT points so far, 4 runs (73 atoms): 229 to 3,549 s each on 8 vCPUs (AMD EPYC).", "r²SCAN+rVV10 points that settle a minimum, and its search for lower states, in our DFT code, 5 runs (73 atoms): 121 to 866 s each on 16 vCPUs (AMD EPYC, Intel Xeon).", "r²SCAN+rVV10 points that settle a saddle, and its search for lower states, in our DFT code, 4 runs (73 atoms): 215 to 926 s each on 16 vCPUs (AMD EPYC, Intel Xeon).", "search for sites and paths on the learned potential PET-MAD-S v1.6.0, corrected to the DFT points so far, 12 runs (73 atoms): 3,407 to 9,803 s each on 16 vCPUs (AMD EPYC, Intel Xeon).", "r²SCAN+rVV10 single points that steer the search in our DFT code, 39 runs (73 atoms): 11 to 41 s each on one H100.", "r²SCAN+rVV10 points that settle a saddle, and its search for lower states, in our DFT code, 13 runs (73 atoms): 43 to 134 s each on one H100.", "r²SCAN+rVV10 points that settle a minimum, and its search for lower states, in our DFT code, 4 runs (73 atoms): 44 to 60 s each on one H100.", "r²SCAN+rVV10 single point of a clean slab, with the search for lower states, in our DFT code (72 atoms): 67 s on 16 vCPUs (AMD EPYC).", "r²SCAN+rVV10 states of a free atom in our DFT code (1 atoms): 101 s on 8 vCPUs (AMD EPYC).", "r²SCAN+rVV10 single point of a clean slab, for its band edges, in our DFT code (72 atoms): 7 s on one H100.", "r²SCAN+rVV10 single points for the adatom's vibrations in our DFT code, 2 runs (73 atoms): 105 to 255 s each on 16 vCPUs (AMD EPYC 9755).", "rev-vdW-DF2 relaxation of a clean slab in our DFT code, 2 runs (72 atoms): 26 to 85 s each on 16 vCPUs (AMD EPYC).", "rev-vdW-DF2 single point of a clean slab, with the search for lower states, in our DFT code (72 atoms): 47 s on 16 vCPUs (AMD EPYC).", "rev-vdW-DF2 states of a free atom in our DFT code (1 atoms): 42 s on 8 vCPUs (AMD EPYC).", "rev-vdW-DF2 points that settle a minimum, and its search for lower states, in our DFT code, 2 runs (73 atoms): 123 to 1,147 s each on 16 vCPUs (AMD EPYC, Intel Xeon).", "rev-vdW-DF2 points that settle a saddle, and its search for lower states, in our DFT code (73 atoms): 357 s on 16 vCPUs (Intel Xeon).", "PBEsol relaxation of a clean slab in our DFT code, 2 runs (72 atoms): 13 to 61 s each on 16 vCPUs (AMD EPYC).", "PBEsol single point of a clean slab, with the search for lower states, in our DFT code (72 atoms): 36 s on 16 vCPUs (AMD EPYC).", "PBEsol states of a free atom in our DFT code (1 atoms): 37 s on 8 vCPUs (AMD EPYC).", "PBEsol points that settle a minimum, and its search for lower states, in our DFT code, 2 runs (73 atoms): 175 to 411 s each on 16 vCPUs (Intel Xeon).", "PBEsol points that settle a saddle, and its search for lower states, in our DFT code (73 atoms): 319 s on 16 vCPUs (Intel Xeon).", "HSE06+D3(BJ) single point of a clean slab, with the search for lower states, in our DFT code (72 atoms): 26 s on one H100.", "HSE06+D3(BJ) states of a free atom in our DFT code (1 atoms): 104 s on 8 vCPUs (AMD EPYC).", "HSE06+D3(BJ) single point of a clean slab, for its band edges, in our DFT code (72 atoms): 10 s on one H100.", "HSE06+D3(BJ) single points, with the search for lower states, in our DFT code (73 atoms): 51 s on one H100."]}